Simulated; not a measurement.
{"formula": "Mg2CdO3", "space_group": "Cc", "property": "surface energy and band edges", "of": {"face": "(1 1 0)", "terminations": ["Cd, with O at 0.19 Å and Cd at 0.83 Å beneath it as cut", "MgO, with MgO at 0.78 Å and O at 1.28 Å beneath it as cut"]}, "method": {"name": "r²SCAN on a slab", "program": "dft"}, "notes": ["The cut breaks 9.1 Cd–O (2.19 to 2.20 Å) and 6.1 Mg–O (1.96 to 1.99 Å) bonds per nm², for the two new faces together.", "The slab's two sides differ, so its energy and stress are their means, and any pair of numbers is in the order of the terminations.", "The slab is bare and stoichiometric. A learned potential (PET-OMat) chose its cut.", "The remaining notes are on the crystal's structure and ground state.", "The gap of an oxide of Zn, Cd, In or tetravalent Sn in r²SCAN is often half the real one."], "caution": "Some of these results are doubtful; see the notes after them.", "structure": {"cell": {"a": 5.773, "b": 10.069, "c": 5.73, "beta": 108.78}, "sites": [["Mg", "4a", 0, 0.0827, 0], ["Mg", "4a", 0.0006, 0.2448, 0.4994], ["Cd", "4a", 0.0028, 0.4135, 0.0071], ["O", "4a", 0.3568, 0.0992, 0.1043], ["O", "4a", 0.362, 0.2666, 0.6335], ["O", "4a", 0.4041, 0.4187, 0.1359]], "relaxed_in": "r²SCAN", "starting_structure": "a calculated one from the Alexandria database", "slab": {"atoms": 60, "thickness_A": 24.0, "surface_cell": {"a": 5.73, "b": 5.8, "gamma": 99.2}}}, "values": {"mean_surface_energy_J_per_m2": null, "ionisation_energy_eV": null, "electron_affinity_eV": null}, "ground_state": {"method": "r²SCAN", "program": "dft", "energy_above_hull_meV_per_atom": 126, "magnetic_order": "none"}, "notes_on_the_results": {"notes": ["As cut, the slab has an electric field inside, from a polar cut or from charge that passes between its sides, and it wasn't relaxed. Another termination of this face needn't have one. Such a field tilts a slab's levels, and makes its energy depend on its thickness. So its figures are unreliable, and none is given as a value.", "The remaining notes are on the crystal's structure and ground state.", "Another structure of this formula, one from OQMD in space group P-3m1, lies 72 meV per atom below the crystal."], "on_the_method": {"known_error": "None applies, since it gives no value."}}, "run_times": {"this_property": ["The learned potential PET-OMat, first guess at the structure, which DFT may not use (12 atoms): 13 s on 4 vCPUs (AMD EPYC).", "The learned potential PET-OMat, screening and relaxations of candidate slabs, 5 runs (at most 128 atoms): from 58 s (1 face) to 6.2 min (14 faces) on 16 vCPUs (AMD EPYC), summing to 13 min.", "r²SCAN relaxation in a fixed cell, 4 runs (cell with vacuum): from 12 s (36 atoms, 9 k-points, 4 steps) to 59 s (120 atoms, 3 k-points, 4 steps) on 16 vCPUs (AMD EPYC), summing to 2.1 min.", "r²SCAN single point, 17 runs: from 15 s (36 atoms, 16 k-points, cell with vacuum) to 2.7 min (60 atoms, 100 k-points, cell with vacuum) on 16 vCPUs (AMD EPYC), summing to 17 min.", "r²SCAN single point, 6 runs: from 11 s (12 atoms, 80 k-points) to 27 s (36 atoms, 9 k-points, cell with vacuum) on 4 vCPUs (AMD EPYC), summing to 1.9 min.", "r²SCAN single point with band energies, 2 runs (cell with vacuum): 69 s (48 atoms, 16 k-points, bands at 38 k-points) and 4.0 min (120 atoms, 8 k-points, bands at 22 k-points) on 16 vCPUs (AMD EPYC).", "r²SCAN single point with band energies, 2 runs (12 atoms, bands at 1 k-point): 10 s (45 k-points) and 12 s (4×4×4 k-mesh) on 4 vCPUs (AMD EPYC).", "HSE06 single point (12 atoms, 4×4×4 k-mesh): 22 s on 16 vCPUs (AMD EPYC).", "HSE06 single point, 2 runs (cell with vacuum): 48 s (36 atoms, 9 k-points) and 2.4 min (84 atoms, 3 k-points) on 16 vCPUs (AMD EPYC).", "Together these used 11 vCPU-hours.", "These runs were for 7 cuts of its faces together."]}}